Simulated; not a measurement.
{"formula": "NiPtGeO6", "space_group": "P-31c", "property": "orbital make-up of the electronic states", "method": {"name": "r²SCAN+U (U = 2.4 eV on Ni), with Löwdin's projections of the states", "program": "our DFT code", "known_error": "In our tests on eleven compounds of Cr to Ni, VASP's U, which acts on other orbitals than our DFT code's, gave the d states 1 to 9 points more of the valence edge, in one made the lowest empty state another band's, and moved the d states' centre up by up to 0.4 eV and the anion's p down by up to 0.6 in the five where those were compared, while another choice of orbitals often changes a share by 10 to 60% of itself."}, "notes": ["Our DFT code projects the states on free atoms' orbitals, made orthogonal by Löwdin's method, and our own script averages over energy, so counts and shares are approximate.", "A shell's centre is the mean energy of the middle 80% of its filled states, over all its element's atoms, and its marks are the means around their 10% and 90% points. Its count includes its share of the bonds, so a formally empty shell has one too.", "What a shell has below the lowest energy that is counted, as in the 2s bands of N, O and F, is left out, so its count can be short.", "Energies are from the Fermi level, and states are counted down to −12 eV, or −17 for Ge 4s. A shell may have gaps between its marks, so its centre is a mean and needn't be a level. Weight in a distant band can pull a mark far out, and the centre too.", "The U lowers the filled states of the shell that it acts on and raises the empty ones, so these figures depend on its size.", "Densities of states are of both spins, and are converged to about 5%, except beside narrow peaks and in dips. Those at the Fermi level are averaged over about 0.1 eV, so beside a steep edge they take in its tail.", "The rest of the states lies in shells that aren't named, such as most elements' outer s, or in no orbital, as between the atoms. Most metals' empty p shells aren't projected on, so their neighbours' counts and shares take in part of that weight.", "These states are calculated without spin–orbit coupling, which would split Pt 5d.", "The remaining notes are on the crystal's structure and ground state.", "The magnetic orders were compared without spin–orbit coupling, which is strong on Pt, and can change which is lowest.", "r²SCAN+U can choose the wrong magnetic order, or give one to a crystal that really has none."], "caution": "The crystal's structure or ground state is in some doubt; see the notes after the results.", "structure": {"cell": {"a": 5.021, "c": 8.45}, "sites": [["Ni", "2b", 0, 0, 0], ["Pt", "2c", "1/3", "2/3", 0.25], ["Ge", "2d", "2/3", "1/3", 0.25], ["O", "12i", 0.0121, 0.353, 0.6309]], "relaxed_in": "r²SCAN+U (U = 2.4 eV on Ni)", "starting_structure": "a calculated one from the Alexandria database"}, "values": {"filled_shells": {"Ni 3d": {"electrons_per_atom": 8.1, "centre_eV": -2.98, "lower_mark_eV": -5.6, "upper_mark_eV": -1.3}, "Pt 5d": {"electrons_per_atom": 7.3, "centre_eV": -4.56, "lower_mark_eV": -7.3, "upper_mark_eV": -0.8}, "Ge 4s": {"electrons_per_atom": 0.6, "centre_eV": -7.8, "lower_mark_eV": -8.8, "upper_mark_eV": -3.6}, "Ge 4p": {"electrons_per_atom": 0.8, "centre_eV": -5.33, "lower_mark_eV": -7.3, "upper_mark_eV": -2.2}, "O 2p": {"electrons_per_atom": 4.9, "centre_eV": -3.57, "lower_mark_eV": -7.0, "upper_mark_eV": -0.9}}, "states_at_the_fermi_level_per_eV_per_atom": 0.27, "mean_states_per_eV_per_atom_in_ranges_from_the_fermi_level": {"−1.5 to 0 eV": 0.61, "−0.3 to 0 eV": 0.33, "0 to 0.3 eV": 0.33, "0 to 1.5 eV": 0.15}, "shares_at_the_fermi_level_percent": {"O 2p": 72, "Pt 5d": 18, "Ni 3d": 7, "Ge 4p": 1, "the rest": 2}, "states_at_the_fermi_level_per_eV_per_atom_of_its_element": {"Ni 3d": 0.18, "Pt 5d": 0.44, "Ge 4s": 0.005, "Ge 4p": 0.014, "O 2p": 0.29}}, "ground_state": {"method": "r²SCAN+U", "program": "our DFT code", "energy_above_hull_meV_per_atom": 113, "magnetic_order": "ferromagnetic"}, "notes_on_the_results": {"notes": ["Within 1.5 eV of the Fermi level the density of states, per eV and atom and averaged over about 0.1 eV, is highest (0.79) at −1.45 eV. Within 1.5 eV of the Fermi level it is lowest (0.000) at the upper end of that range.", "The remaining notes are on the crystal's structure and ground state.", "The Ni ions lie on a symmetry axis and, by a rough count from the net moment, may have their d level partly filled. Uniform strains that split it led to no clearly lower state, but no run started from a Jahn–Teller distortion that alternates from ion to ion. So r²SCAN+U could have missed a gap that needs such a distortion, or an order of the orbitals or charges.", "The electrons with a U may settle in several states, and this is the lowest that a search found in this cell.", "The crystal comes out as a metal with its U, which suits insulators: a U favours moments, and an order of charges or orbitals that would open a gap can be missed."]}, "run_times": {"this_property": ["Our DFT code, r²SCAN+U single point with density of states (18 atoms, 320 k-points, 1,800-point k-mesh for the density of states, spin-polarised): 55 s on 16 vCPUs (AMD EPYC)."]}}